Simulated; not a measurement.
{"step": "Si3H8* → SiH3SiH2SiH2* + H*", "covered_by": "F*, 24 in the cell, or 15.7 a nm²", "face": "TaSi₂(10-12)", "about": "Part of a network of reactions for the thermal atomic layer deposition of TaSi2 on itself. The slab was cut from the crystal at rev-vdW-DF2's lattice (a = 4.800, c = 6.586 Å), and is 7.6 Å thick, with its lowest 52% of atoms held and Si outermost. In rev-vdW-DF2 it had the lowest surface energy of 24 endings of 6 low-index faces that aren't polar, each in its smallest cell, at chemical potentials midway between those of the film's equilibria with its two neighbouring solids. In rev-vdW-DF2's tests of this slab with Cl, CO and an adatom, a finer k-mesh than the energies' moved an energy of adsorption by up to 0.009 eV (0.6%), a wider cell (where the site was the same) by 0.01 eV (0.7%), and more held layers by 0.06 eV (3.8%), where the percentages are of those energies' mean size.", "method": "Plane-wave PAW DFT in our DFT code. rev-vdW-DF2 made the structures and vibrations, from starts that learned potentials proposed, and r²SCAN+rVV10, optB88-vdW and RPBE are single points on those structures. optB88-vdW is close kin to rev-vdW-DF2, so their agreement shows little. RPBE has no dispersion, so it binds large fragments too weakly, to the slab and to each other. A star marks what is adsorbed. Energies are electronic, with no zero-point energy unless they say so. PET-MAD ran with D3 dispersion. The slab is Ta27Si60, with its lowest 45 atoms held, in a cell of 1.53 nm² by 27.5 Å, with a dipole correction. Its k-mesh is 2×2 shifted for structures and 3×3 shifted for energies, which are extrapolated from a Gaussian smearing of 0.2 eV. Each energy had a search for lower electronic states. rev-vdW-DF2's also tested for a magnet, and the other methods have spin only where it found one. In a bond or a structure the slab's atoms are marked (s) and the layer's (l), and z is from the slab's highest atom under the layer alone. Atoms count as bonded within 1.22 times the sum of their covalent radii plus 0.1 Å, and hollows of different stacking aren't told apart. Wavenumbers are with the slab held still, so by the reduced mass the stretch of a bond to one of its atoms is too low, by up to about half where that atom is much the lighter. The layer is held still too, so the stretch of a heavy atom's bond to one of its light atoms can be several times too low. The layer's copies are spectators, and whatever the equation names is added to them. Every structure has that same count, which stay whole on the slab but are arranged anew, and its energy is taken against the layer alone, as its own search arranged it, which needn't be the lowest way. What is added can squeeze the spectators into the rest of a small cell, which can cost more than on a wide face at this coverage. Only a metal atom that is added, bare or in a complex, may bond to spectators, and not if one of its ligands is their like. Any other bond to one counts as another species, and so as another step. Whether such a layer would form, or last at a process's temperature, isn't tested here. Each reactant and product is at its lowest found, in a cell of its own with the whole layer. But Si3H8* was sought by landing the free molecule, so a lower form may lie behind a barrier. A path may pass through such a form, and the values still count from the given one.", "the_layer_alone_in_rev-vdW-DF2": {"copies_by_their_bonds": {"F to 1 Si": 12, "F to 1 Si and 1 Ta": 11, "F to 2 Si": 1}, "it_rebuilds_the_face": "It moves atoms of the slab by up to about 1.8 Å."}, "search": "The learned potential PET-MAD began 18 scans and 40 guesses with the bonds half made, tried tops in 112 further arrangements of the spectators, and refined the lowest. Another search began from a low pose of Si3H8* that DFT had relaxed. DFT tried only the lowest few paths, and a lower one may exist. Moves between sites, of the spectators too, are taken to be faster than the step.", "known_errors": ["Against 15 barriers of small molecules on Ru, Rh, Ir and NiAl, derived from measurements (three are those of functionals that match molecular beams, one of them RPBE), the mean absolute error was 0.41 eV (46% of the mean size) in rev-vdW-DF2, 0.50 (55%) in r²SCAN+rVV10, 0.35 (39%) in optB88-vdW and 0.16 (18%) in RPBE. On average rev-vdW-DF2 put the 7 from the gas 0.56 eV (77%) too low, the 5 splittings on the surface 0.29 eV (31%) too low and the 3 recombinations 0.28 eV (22%) too high. In rev-vdW-DF2, 29 differences between them of over 0.2 eV (0.87 on average) were 58% off, and 86% had the right sign. So rev-vdW-DF2 missed our pass mark (0.2 eV and 25%, with differences under 50% off and 85% right in sign). RPBE met it. Trends between faces are barely tested. No measured case had a halogen, a precursor or a large ligand, or was on Mo or a silicide.", "That check is of clean faces. Among spectators only two values were checked, water's binding among O on Ru and CO's barrier to burning among O on Rh (with 0.44 of a layer, against the measured 0.5), and the mean absolute error was 0.18 eV (20% of the mean size) in rev-vdW-DF2, 0.33 (37%) in r²SCAN+rVV10, 0.18 (21%) in optB88-vdW and 0.27 (30%) in RPBE. These are too few for a pass.", "A lower arrangement may exist. A fragment that is no step's reactant has seldom had such a start.", "It found one for 1 of the 2 that had none.", "In 14 random cases with no spin in the narrower cells, VASP's r²SCAN+rVV10 gave the saddles' heights over their two ends within 0.008 eV of this program's on average (1.0% of their mean size), and 0.04 eV at worst."], "outcome": "The top is a saddle that was converged on DFT's forces, with a negative curvature along its mode. DFT relaxations from its two sides gave the structures before and after it. Those could stop at 0.05 eV/Å, so either may be a shelf and no true minimum.", "top_above_the_reactants_eV": {"covered": {"rev-vdW-DF2": 0.85, "r²SCAN+rVV10": 0.93, "optB88-vdW": 0.79}}, "top_above_the_free_molecule_eV": {"covered": {"rev-vdW-DF2": 0.4, "r²SCAN+rVV10": 0.39, "RPBE": 1.64, "signs": "agree"}}, "top_above_the_products_eV": {"covered": {"r²SCAN+rVV10": 1.19, "optB88-vdW": 1.03, "RPBE": 1.27}}, "reaction_energy_eV": {"covered": {"r²SCAN+rVV10": -0.27, "optB88-vdW": -0.23, "signs": "agree"}, "clean": {"rev-vdW-DF2": -1.0, "r²SCAN+rVV10": -1.16, "optB88-vdW": -0.85, "RPBE": -0.7}}, "rates": {"about": "By transition-state theory, at kT/h over the highest in free energy of the top and the two sides, with no tunnelling, diffusion or count of equivalent paths. Where two fragments meet, a constant is per site, and is to be multiplied by both coverages. The adsorbate's atoms vibrate harmonically on a rigid slab, with imaginary modes and those under 50 cm⁻¹ raised to that, which understates the entropy of what is loosely bound. They leave out the layer's own vibrations and the entropy of its arrangements.", "°C": [200, 300, 400], "forward": {"rev-vdW-DF2_zero_point_change_to_the_top_eV": -0.02, "rev-vdW-DF2_prefactor_over_the_top_at_300_°C_per_s": "2.3e+12", "log10_rate_constant_per_s": {"rev-vdW-DF2": [3.5, 5.0, 6.1], "r²SCAN+rVV10": [2.7, 4.4, 5.6], "optB88-vdW": [4.1, 5.6, 6.6], "RPBE": [0.7, 2.7, 4.2], "range": [3.4, 2.9, 2.4], "range_without_RPBE": [1.4, 1.2, 1.0]}}, "backward": {"rev-vdW-DF2_zero_point_change_to_the_top_eV": -0.04, "rev-vdW-DF2_prefactor_over_the_top_at_300_°C_per_s": "8.7e+12", "log10_rate_constant_per_s": {"rev-vdW-DF2": [1.1, 3.2, 4.7], "r²SCAN+rVV10": [0.6, 2.8, 4.4], "optB88-vdW": [2.4, 4.3, 5.6], "RPBE": [-0.2, 2.1, 3.8], "range": [2.6, 2.2, 1.8], "range_without_RPBE": [1.8, 1.5, 1.2]}}, "from_the_gas": {"about": "Of an ideal gas that is trapped at every collision, and then either leaves or takes this step, on 15 sites a nm². It assumes a free way to where the path begins, which may be a ready hole in the layer, so the real chance may be orders of magnitude lower.", "collisions_per_site_and_s_at_10_Pa": [8400.0, 7600.0, 7000.0], "log10_chance_per_collision_if_the_way_in_is_free": {"rev-vdW-DF2": [-9.5, -8.6, -7.9], "r²SCAN+rVV10": [-9.4, -8.5, -7.8], "optB88-vdW": [-6.9, -6.4, -6.1], "RPBE": [-22.7, -19.5, -17.2], "range": [15.8, 13.1, 11.1], "range_without_RPBE": [2.6, 2.2, 1.8]}}}, "in_rev-vdW-DF2": {"apart": {"Si3H8*": "no bond to the slab", "H*": "H to 1 Si and 1 Ta", "SiH3SiH2SiH2*": "Si to 1 Si"}, "along_the_path": {"before": {"eV_against_the_top_on_the_structures_mesh": -0.89, "parting_Si1–H3_Å": 1.61, "bonded": "H to 1 Ta"}, "top": {"eV_against_the_top_on_the_structures_mesh": 0.0, "parting_Si1–H3_Å": 1.92, "bonded": "Si to 1 Si; H to 1 Si"}, "after": {"eV_against_the_top_on_the_structures_mesh": -0.75, "parting_Si1–H3_Å": 3.02, "bonded": "Si to 1 Si; H to 1 Si and 1 Ta"}}, "at_the_top": {"bonds_to_the_slab_Å": {"Si1–Si(s)": [2.54], "H3–Si(s)": [1.55]}, "own_bonds_Å": {"Si1–H2": 1.49, "Si1–H4": 1.5, "Si1–Si5": 2.36, "Si5–H6": 1.5, "Si5–H7": 1.49, "Si5–Si8": 2.36, "Si8–H9": 1.49, "Si8–H10": 1.49, "Si8–H11": 1.49}, "bader_charge_e": -0.11, "bader_charges_e": {"Si1": 1.36, "Si5": 1.38, "Si8": 2.1}, "work_function_eV": {"the_layer_alone": 6.43, "with_it": 5.71}, "wavenumbers_cm-1": "453i 37 50 64 82 99 114 141 238 353 367 415 442 506 522 617 629 660 738 833 848 890 906 910 917 1877 2112 2118 2164 2167 2175 2186 2197", "to_the_nearest_spectators_Å": ["H3–F(l) 2.19", "H3–F(l) 2.78", "H10–F(l) 2.87"]}}, "notes": ["On the clean face's lowest proposed path DFT found no saddle, as it only falls towards the products, so there is no top to compare.", "Si3H8* is bound differently on the clean face (Si to 1 Si and 2 Ta; H to 1 Ta (×2)), so the two faces' values are of unlike states.", "In RPBE the reactant lies above the free molecule at this structure, so barriers and rates from that state mean little there."], "doubts": ["Some of these results are doubtful; see the notes after them."], "notes_on_the_results": {"doubts": ["Si3H8*, with the layer, moves an atom of the slab by about 2.37 Å, so it doesn't simply lie on the face as that was cut.", "In rev-vdW-DF2 1 of 7 starts of Si3H8* didn't stay as they were. The lowest of those moved an atom of the surface by 2.5 Å, 0.25 eV above the given state.", "On PET-MAD 44 of 112 starts of Si3H8* broke up, so it may split where it reaches the slab, as most of those starts put it in a ready hole in the layer. Its state is only the lowest that stayed whole.", "In rev-vdW-DF2 3 of 4 starts of Si3H8* on the clean face didn't stay as they were. The lowest of those became SiH3SiH2* + SiH2* + H*, 0.81 eV below the given state, which may be short-lived.", "On PET-MAD 12 of 48 starts of Si3H8* on the clean face broke up, so it may split as it lands. Its state is only the lowest that stayed whole.", "H*, with the layer, moves an atom of the slab by about 1.8 Å, so it doesn't simply lie on the face as that was cut.", "SiH3SiH2SiH2*, with the layer, moves an atom of the slab by about 1.84 Å, so it doesn't simply lie on the face as that was cut.", "In rev-vdW-DF2 1 of 4 starts of SiH3SiH2SiH2* on the clean face didn't stay as they were. The lowest of those became SiH3SiHSiH* + 2 H*, 0.05 eV above the given state, which may be short-lived.", "The top, with the layer, moves an atom of the slab by about 2.35 Å, so it doesn't simply lie on the face as that was cut.", "The top is taken against the reactant's rearranged layer too."]}, "run_times": ["a search for a fragment's layers with the learned potential PET-MAD (123 atoms): 4,101 s on 16 vCPUs (AMD EPYC).", "anneals by molecular dynamics, and relaxations with a learned potential, and not DFT (111 atoms): 147 s on one shared H100.", "relaxations with a learned potential, and not DFT (111 atoms): 2 s on one shared H100.", "rev-vdW-DF2 relaxation of a slab in our DFT code, 5 runs (111 atoms): 88 to 185 s each on 16 vCPUs (AMD EPYC).", "rev-vdW-DF2 single point on a slab in our DFT code, with a search for lower electronic states, 6 runs (111 to 122 atoms): 43 to 1,352 s each on 16 vCPUs (AMD EPYC, Intel Xeon).", "a search for a fragment's poses with the learned potential PET-MAD (98 atoms): 548 s on 16 vCPUs (AMD EPYC).", "a search for a step's saddles with the learned potential PET-MAD, 3 runs (98 to 122 atoms): 1,458 to 3,402 s each on 16 vCPUs (AMD EPYC, Intel Xeon).", "a search for a fragment's poses among spectators with the learned potential PET-MAD (122 atoms): 2,505 s on 16 vCPUs (AMD EPYC).", "rev-vdW-DF2 search for a saddle and its ends in our DFT code, with the learned potential PET-MAD choosing the steps, 2 runs (122 atoms): 759 to 4,821 s each on 16 vCPUs (AMD EPYC, Intel Xeon).", "r²SCAN+rVV10 single point on a slab in our DFT code, with a search for lower electronic states, 3 runs (111 to 122 atoms): 196 to 655 s each on 16 vCPUs (AMD EPYC, Intel Xeon).", "optB88-vdW single point on a slab in our DFT code, with a search for lower electronic states, 3 runs (111 to 122 atoms): 72 to 316 s each on 16 vCPUs (AMD EPYC, Intel Xeon).", "RPBE single point on a slab in our DFT code, with a search for lower electronic states, 3 runs (111 to 122 atoms): 60 to 111 s each on 16 vCPUs (AMD EPYC, Intel Xeon).", "rev-vdW-DF2 force constants of an adsorbate by finite differences in our DFT code, 2 runs (122 atoms): 678 to 1,920 s each on 16 vCPUs (AMD EPYC, Intel Xeon)."]}